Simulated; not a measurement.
{"material": "HfO2 with Mg on 3.12% of the cation sites and compensating vacancies on 1.56% of the O sites, as a (111) film at -2% biaxial strain", "series": ["Fluorite oxides with 1 Mg on cation sites and 1 anion vacancy, in a cell of 32 formula units, as a (111) film at -2% strain: the host changes", "HfO2 with 1 X on cation sites and 1 anion vacancy, in a cell of 32 formula units, as a (111) film at -2% strain: the element X changes", "HfO2 with 1 Mg on cation sites and 1 anion vacancy, in a cell of 32 formula units, as a (111) film: the strain changes", "HfO2 with n Mg on cation sites and n anion vacancies, in a cell of 32 formula units, as a (111) film at -2% strain: the number n changes"], "method": "Plane-wave PAW DFT in our DFT code, with static nuclei, in a neutral periodic cell of 32 formula units, Hf31MgO63. Structures were searched with the learned potential PET-MAD, which also proposed the steps, and relaxed on r²SCAN+rVV10's forces at the k-point (¼, ¼, ¼). Values in r²SCAN, PBEsol and LDA are each relaxed again in that functional, on its own lattice, and HSE06's are single points on the r²SCAN+rVV10 structures. Energies, gaps and charges are taken on four k-points that include Γ, after a search for lower electronic states, which also tries spin in the main method, and in the others if the gap is narrow. A gap is between the last filled and the first empty level there, a defect's included. The smooth cutoff is centred at 570 eV, or 510 eV in HSE06. The film is a bulk cell with no surfaces, whose plane is held at this strain from the same composition's stress-free polar phase (positive is tensile). It can stretch and shear out of that plane. The polar phase's long axis is a, its polar and spacer layers alternate along b, and its polar axis is c. Space groups are those of the pure oxides. The starting state was tested for a plateau by relaxing its atoms further, towards 0.001 eV/Å, and then its cell if they moved, and any fall of over 0.5 meV per formula unit was kept. The reversed states and any minimum on a route weren't tested so. The cations are in one fixed quasi-random arrangement. Coordinations are Hoppe's effective ones, with their weighted bond lengths. The dopants' and vacancies' sites aren't searched again in the reversed state, so it can differ in energy. Uniform reversal is a climbing elastic band on which the rows of anions along c are held in step, as is the ions' net shift along a and b. The atoms are otherwise free. A barrier is its top over the starting state. That top wasn't tested for a second unstable direction, so a lower way may lie beside it. The polarisation is half the charge that a reversal moves along c, by Berry phases. Those phases, and the images' and the reversed state's energies, are at (¼, ¼, ¼). The steepest slope is the field along c at which the band's own path would run downhill throughout. Nothing is relaxed in a field, so it only estimates the intrinsic coercive field. Real films switch by nuclei and moving walls, at lower fields. The free path holds no atoms, and its barrier depends on the cell's size. It was searched with PET-MAD, on which its way between the saddles rests. The other methods have only the saddle that is highest in the main one.", "known_errors": ["The checks against measurements give mean differences, for r²SCAN+rVV10 unless another method is named. Our marks were set beforehand. A value's is in brackets, and changes between compositions or stresses have to be within 50% of their size, with 80% going the right way.", "The polarisation by the tetragonal route, against spontaneous ones inferred from Y-doped HfO2 films: 12% off on 3 values (mark 20%). This met our marks.", "That polarisation, against √3 times the remanent one of (111) HfO2 films with Ce, Y or Zr: 2.1 times as large on 5 values (mark 20%); the changes are 46% off; 2 of 2 go the right way. This missed our marks. A remanent value counts only the part of a film that is polar and switches.", "The steepest slope of a uniform reversal's energy against its polarisation, on the route where it's least, against the coercive fields along c of (111) HfO2 films with Ce, Y or Zr: 7.7 times as large on 5 values (mark 50%). This missed our marks. Films switch by nuclei and moving walls.", "Barriers have no measured values. Other dopants weren't checked, nor the effects of vacancies or strain.", "VASP's r²SCAN+rVV10 differs by 4% on 22 barriers (of 74 meV per formula unit on average).", "In undoped crystals, on 24 barriers (of 106 meV per formula unit on average), the differences from the RPA are 5% for r²SCAN+rVV10, 7% for r²SCAN, 5% for PBEsol, 9% for LDA and 12% for HSE06.", "The free path is searched twice, the second time harder, and the lower sound one is kept. ", "Our DFT code warns that the Berry phases' mesh is coarse, but 2×2×4 k-points changed 15 polarisations by 0.3% at most.", "Another quasi-random arrangement of the dopants changed 48 uniform barriers by 11% on average, and 37 meV per formula unit at most."], "doubts": ["Some of these results are doubtful; see the notes after them."], "starting_state": {"r²SCAN+rVV10": {"a_b_c_A": [5.178, 4.987, 5.022], "angles_deg": [88.4, 88.6, 88.5], "volume_per_cation_site_A3": 32.39, "by_element": {"Mg": {"coordination": 5.6, "bond_A": 2.081, "bader_charge_e": 1.76}, "Hf": {"coordination": 6.7, "bond_A": 2.115, "bader_charge_e": 2.72}, "O": {"coordination": 3.4, "bond_A": 2.113, "bader_charge_e": -1.37}}, "mean_anion_shifts_from_fluorite_A": {"tetragonal_along_a": 0.336, "polar_along_c": 0.285, "antipolar_along_c": 0.285}, "mean_stress_in_the_plane_GPa": -8.1}, "gap_eV": {"r²SCAN+rVV10": 4.21, "HSE06": 5.4}}, "uniform_reversal": {"by the tetragonal structure": {"motion": "The threefold oxygens go back through their fluorite sites, and the same layers end polar.", "barrier_meV_per_formula_unit": {"r²SCAN+rVV10": 59.9, "r²SCAN": 56.6, "PBEsol": 54.6, "LDA": 54.9, "HSE06": 48.4}, "polarisation_uC_per_cm2": {"r²SCAN+rVV10": 53.1, "r²SCAN": 51.5, "PBEsol": 53.5, "LDA": 55.7}, "steepest_slope_as_a_field_there_and_back_MV_per_cm": {"r²SCAN+rVV10": [14.3, 11.9], "r²SCAN": [13.5, 10.7], "PBEsol": [13.9, 10.9], "LDA": [14.2, 11.5]}, "reversed_state's_energy_meV_per_formula_unit": {"r²SCAN+rVV10": 12.4, "r²SCAN": 12.3, "PBEsol": 11.5, "LDA": 11.9}, "r²SCAN+rVV10": {"band": "It began as a straight one by the undistorted tetragonal structure, since a band by way of the relaxed tetragonal minimum was higher.", "polarisation_normal_to_the_film_uC_per_cm2": 31.7, "anions'_mean_travel_against_the_cations_A": 0.558, "effective_charge_of_an_anion_over_that_travel_e": -1.95, "images": {"charge_switched_uC_per_cm2": [0.0, 6.7, 13.9, 22.4, 31.6, 44.9, 52.9, 63.8, 74.7, 83.7, 92.4, 99.7, 106.2], "energy_meV_per_formula_unit": [0.0, 8.2, 28.0, 48.7, 55.6, 52.8, 50.6, 53.6, 60.1, 53.9, 37.8, 20.4, 12.4], "largest_force_left_eV_per_A": 0.05}}, "top": {"r²SCAN+rVV10": {"a_b_c_A": [5.191, 5.023, 5.045], "angles_deg": [87.8, 88.2, 88.0], "volume_per_cation_site_A3": 32.83, "by_element": {"Mg": {"coordination": 5.2, "bond_A": 2.083, "bader_charge_e": 1.77}, "Hf": {"coordination": 6.4, "bond_A": 2.115, "bader_charge_e": 2.73}, "O": {"coordination": 3.3, "bond_A": 2.114, "bader_charge_e": -1.37}}, "mean_anion_shifts_from_fluorite_A": {"tetragonal_along_a": 0.284, "polar_along_c": -0.102, "antipolar_along_c": -0.088}, "mean_stress_in_the_plane_GPa": -4.6}, "gap_eV": {"r²SCAN+rVV10": 4.55, "HSE06": 5.69}}}, "with the layers changing roles": {"motion": "The spacer layers turn polar as the polar ones turn into spacers. Halfway is the Pbcn structure, or the tetragonal one where the antipolar shift vanishes.", "barrier_meV_per_formula_unit": {"r²SCAN+rVV10": 65.2, "r²SCAN": 58.1, "PBEsol": 60.1, "LDA": 64.2, "HSE06": 50.9}, "polarisation_uC_per_cm2": {"r²SCAN+rVV10": 54.5, "r²SCAN": 52.4, "PBEsol": 54.6, "LDA": 57.2}, "steepest_slope_as_a_field_there_and_back_MV_per_cm": {"r²SCAN+rVV10": [13.9, 9.4], "r²SCAN": [13.0, 7.8], "PBEsol": [13.0, 8.3], "LDA": [14.0, 9.3]}, "reversed_state's_energy_meV_per_formula_unit": {"r²SCAN+rVV10": 25.9, "r²SCAN": 25.7, "PBEsol": 26.8, "LDA": 29.0}, "antipolar_shift_near_halfway_A": {"r²SCAN+rVV10": 0.03, "r²SCAN": 0.05, "PBEsol": 0.02, "LDA": 0.01}, "r²SCAN+rVV10": {"polarisation_normal_to_the_film_uC_per_cm2": 32.5, "anions'_mean_travel_against_the_cations_A": 0.574, "effective_charge_of_an_anion_over_that_travel_e": -1.95, "images": {"charge_switched_uC_per_cm2": [0.0, 6.0, 12.1, 19.0, 26.0, 33.3, 42.4, 50.0, 51.9, 62.7, 76.8, 78.8, 83.0, 89.7, 96.3, 102.8, 109.1], "energy_meV_per_formula_unit": [0.0, 6.9, 22.8, 40.9, 52.9, 55.7, 54.4, 55.0, 52.7, 55.4, 65.4, 65.3, 63.0, 54.2, 42.0, 31.0, 25.9], "largest_force_left_eV_per_A": 0.07}}, "top": {"r²SCAN+rVV10": {"a_b_c_A": [5.224, 5.016, 5.054], "angles_deg": [87.7, 87.7, 87.7], "volume_per_cation_site_A3": 33.03, "by_element": {"Mg": {"coordination": 4.9, "bond_A": 2.062, "bader_charge_e": 1.77}, "Hf": {"coordination": 6.2, "bond_A": 2.108, "bader_charge_e": 2.73}, "O": {"coordination": 3.2, "bond_A": 2.109, "bader_charge_e": -1.37}}, "mean_anion_shifts_from_fluorite_A": {"tetragonal_along_a": 0.308, "polar_along_c": -0.114, "antipolar_along_c": 0.12}, "mean_stress_in_the_plane_GPa": -4.7}, "gap_eV": {"r²SCAN+rVV10": 4.54, "HSE06": 5.7}}}, "across the cation planes": {"motion": "The threefold oxygens go on through a plane of cations, by the Pbcm structure. That moves charge the opposite way to the other two routes.", "barrier_meV_per_formula_unit": {"r²SCAN+rVV10": 147.1, "r²SCAN": 158.6, "PBEsol": 149.2, "LDA": 142.9, "HSE06": 170.7}, "polarisation_uC_per_cm2": {"r²SCAN+rVV10": 65.5, "r²SCAN": 66.5, "PBEsol": 65.2, "LDA": 65.1}, "steepest_slope_as_a_field_there_and_back_MV_per_cm": {"r²SCAN+rVV10": [16.5, 17.1], "r²SCAN": [17.3, 18.1], "PBEsol": [16.9, 17.6], "LDA": [19.7, 18.1]}, "reversed_state's_energy_meV_per_formula_unit": {"r²SCAN+rVV10": 0.7, "r²SCAN": 0.9, "PBEsol": 0.7, "LDA": 0.5}, "r²SCAN+rVV10": {"polarisation_normal_to_the_film_uC_per_cm2": 39.1, "anions'_mean_travel_against_the_cations_A": 0.669, "effective_charge_of_an_anion_over_that_travel_e": -2.01, "images": {"charge_switched_uC_per_cm2": [0.0, 7.7, 17.9, 31.6, 48.0, 65.9, 84.3, 100.6, 113.9, 123.7, 131.1], "energy_meV_per_formula_unit": [0.0, 8.7, 35.7, 80.6, 127.2, 147.1, 127.0, 81.3, 35.7, 8.5, 0.7], "largest_force_left_eV_per_A": 0.04}}, "top": {"r²SCAN+rVV10": {"a_b_c_A": [5.202, 4.955, 4.956], "angles_deg": [89.5, 89.0, 88.6], "volume_per_cation_site_A3": 31.92, "by_element": {"Mg": {"coordination": 5.0, "bond_A": 2.005, "bader_charge_e": 1.76}, "Hf": {"coordination": 6.1, "bond_A": 2.101, "bader_charge_e": 2.71}, "O": {"coordination": 3.1, "bond_A": 2.088, "bader_charge_e": -1.36}}, "mean_anion_shifts_from_fluorite_A": {"tetragonal_along_a": 0.355, "polar_along_c": 0.612, "antipolar_along_c": 0.611}, "mean_stress_in_the_plane_GPa": -5.9}, "gap_eV": {"r²SCAN+rVV10": 4.02, "HSE06": 5.14}}}}, "easiest_uniform_route": {"r²SCAN+rVV10": "by the tetragonal structure", "r²SCAN": "by the tetragonal structure or with the layers changing roles (within 2 meV)", "PBEsol": "by the tetragonal structure", "LDA": "by the tetragonal structure", "HSE06": "by the tetragonal structure"}, "lowest_free_path_found": {"search": "PET-MAD relaxed 14 paths, towards 3 reversed states. The one that was kept, by its r²SCAN+rVV10 top, began as the route across the cation planes, taken by single rows of oxygen. It has 8 high summits in PET-MAD, of which r²SCAN+rVV10 refined 2.", "barrier_meV_per_formula_unit": {"r²SCAN+rVV10": 29.3, "r²SCAN": 29.3, "PBEsol": 26.9, "LDA": 29.5, "HSE06": 28.3}, "PET-MAD": {"deepest_well_on_the_way_under_both_polar_states_meV_per_formula_unit": 18}, "r²SCAN+rVV10": {"barrier_eV_per_cell": 0.94, "barrier_over_the_lowest_uniform_one": 0.49, "rows_of_oxygen_at_the_top": {"under a fifth of the way": 4, "on their way": 4, "over four fifths of the way": 0}}, "top": {"r²SCAN+rVV10": {"a_b_c_A": [5.15, 5.015, 5.066], "angles_deg": [87.6, 88.4, 88.5], "volume_per_cation_site_A3": 32.66, "by_element": {"Mg": {"coordination": 5.5, "bond_A": 2.088, "bader_charge_e": 1.76}, "Hf": {"coordination": 6.6, "bond_A": 2.115, "bader_charge_e": 2.72}, "O": {"coordination": 3.4, "bond_A": 2.112, "bader_charge_e": -1.37}}, "mean_anion_shifts_from_fluorite_A": {"tetragonal_along_a": 0.328, "polar_along_c": 0.412, "antipolar_along_c": 0.414}, "mean_stress_in_the_plane_GPa": -5.2}, "gap_eV": {"r²SCAN+rVV10": 4.3, "HSE06": 5.48}}}, "changes": {"from": "HfO2 with Mg on 3.12% of the cation sites and compensating vacancies on 1.56% of the O sites, as a (111) film at 0% biaxial strain", "the barrier to uniform reversal by the tetragonal structure, in meV per formula unit": {"r²SCAN+rVV10": -7.8, "r²SCAN": -9.5, "PBEsol": -7.9, "LDA": -7.8, "HSE06": -14.4, "methods_agree_on_the_sign": "yes"}, "the barrier to uniform reversal with the layers changing roles, in meV per formula unit": "Not compared, as the two cases' bands pass by different structures halfway.", "the barrier to uniform reversal across the cation planes, in meV per formula unit": {"r²SCAN+rVV10": -15.0, "r²SCAN": -14.4, "PBEsol": -13.4, "LDA": -18.3, "HSE06": -16.3, "methods_agree_on_the_sign": "yes"}, "the barrier on the lowest free path found, in meV per formula unit": {"r²SCAN+rVV10": -17.0, "r²SCAN": -10.7, "PBEsol": -11.1, "LDA": -16.2, "HSE06": -7.8, "methods_agree_on_the_sign": "yes"}, "the polarisation that reverses by the tetragonal structure, in μC/cm²": {"r²SCAN+rVV10": 3.0, "r²SCAN": 3.3, "PBEsol": 3.1, "LDA": 3.1, "methods_agree_on_the_sign": "yes"}, "the polarisation that reverses across the cation planes, in μC/cm²": {"r²SCAN+rVV10": -1.4, "r²SCAN": -1.5, "PBEsol": -1.4, "LDA": -1.2, "methods_agree_on_the_sign": "yes"}}, "r²SCAN+rVV10_structure_at_the_top_by_the_tetragonal_structure": {"cell_A": [[10.379, 0.214, 0.179], [0.142, 10.044, 0.179], [0.142, 0.214, 10.086]], "fractional_positions": {"Mg": "0.9971 0.0151 0.0393", "Hf": "0.9970 0.0037 0.5227; 0.9959 0.2428 0.2676; 0.0130 0.2366 0.7836; 0.9884 0.5039 0.0249; 0.9939 0.4940 0.5120; 0.9990 0.7524 0.2643; 0.0229 0.7299 0.7615; 0.2523 0.0066 0.2729; 0.2609 0.0075 0.7871; 0.2441 0.2506 0.0290; 0.2382 0.2519 0.5266; 0.2501 0.5099 0.2763; 0.2672 0.5069 0.7848; 0.2401 0.7570 0.0302; 0.2476 0.7579 0.5226; 0.4955 0.0050 0.0243; 0.4852 0.0002 0.5233; 0.5031 0.2392 0.2759; 0.5043 0.2505 0.7718; 0.4918 0.5072 0.0278; 0.4839 0.4912 0.5151; 0.5044 0.7411 0.2793; 0.5086 0.7454 0.7665; 0.7587 0.0024 0.2766; 0.7523 0.0198 0.7697; 0.7433 0.2441 0.0263; 0.7493 0.2597 0.5264; 0.7533 0.5043 0.2825; 0.7645 0.5127 0.7793; 0.7387 0.7465 0.0343; 0.7580 0.7595 0.5308", "O": "0.1437 0.1298 0.1565; 0.0996 0.1318 0.4023; 0.1477 0.1111 0.6498; 0.1148 0.1116 0.9058; 0.0861 0.3687 0.1328; 0.1466 0.3797 0.3895; 0.0823 0.3556 0.6303; 0.1668 0.3552 0.8736; 0.1373 0.6226 0.1454; 0.1003 0.6314 0.3965; 0.1566 0.6180 0.6490; 0.1130 0.6056 0.8975; 0.0965 0.8728 0.1383; 0.1518 0.8792 0.3891; 0.0952 0.8607 0.6272; 0.1497 0.8560 0.8745; 0.3947 0.1362 0.1485; 0.3482 0.1276 0.3994; 0.3961 0.1317 0.6503; 0.3593 0.1383 0.9001; 0.3314 0.3981 0.1259; 0.3963 0.3785 0.3805; 0.3357 0.3841 0.6338; 0.4182 0.3961 0.8806; 0.3903 0.6391 0.1512; 0.3494 0.6278 0.3987; 0.4072 0.6275 0.6479; 0.3582 0.6422 0.8992; 0.3382 0.8968 0.1246; 0.4024 0.8791 0.3869; 0.3440 0.8818 0.6381; 0.4197 0.8942 0.8774; 0.6420 0.1082 0.1466; 0.6016 0.1080 0.3963; 0.6443 0.1316 0.6474; 0.6070 0.1258 0.8989; 0.5822 0.3523 0.1252; 0.6474 0.3585 0.3790; 0.5898 0.3722 0.6318; 0.6686 0.3660 0.8773; 0.6374 0.6079 0.1492; 0.6005 0.6091 0.3987; 0.6587 0.6346 0.6536; 0.6099 0.6240 0.9005; 0.5849 0.8549 0.1290; 0.6586 0.8534 0.3763; 0.6011 0.8779 0.6338; 0.6822 0.8729 0.8859; 0.8875 0.1362 0.1521; 0.8490 0.1269 0.4011; 0.8978 0.1400 0.6464; 0.8611 0.1178 0.8975; 0.8316 0.3900 0.1276; 0.8976 0.3797 0.3827; 0.8326 0.4010 0.6246; 0.9165 0.3917 0.8782; 0.8887 0.6301 0.1515; 0.8485 0.6286 0.3997; 0.9089 0.6314 0.6418; 0.8653 0.6546 0.8941; 0.8434 0.8830 0.1247; 0.9039 0.8829 0.3898; 0.8543 0.8860 0.6522"}}, "notes_on_the_results": {"doubts": ["In r²SCAN the band with the layers changing roles turns sharply at its highest image, which thus wasn't climbing when the band ended. So that barrier is only that image's height, and may be no saddle's."]}, "run_times": ["tighter r²SCAN+rVV10 relaxations of the phases in our DFT code, 6 runs (95 atoms): 55 to 146 s each on 8 vCPUs (AMD EPYC, Intel Xeon).", "one route's r²SCAN+rVV10 relaxations and elastic bands in our DFT code, with starts and steps from PET-MAD, 4 runs (95 atoms): 713 to 1,261 s each on 8 vCPUs (AMD EPYC, Intel Xeon).", "a search for paths with PET-MAD, and its r²SCAN+rVV10 saddles in our DFT code, 2 runs (95 atoms): 879 to 2,241 s each on 16 vCPUs (AMD EPYC, Intel Xeon).", "r²SCAN+rVV10 single points in our DFT code, with a search for lower electronic states and Bader charges (95 atoms): 1,793 s on 8 vCPUs (AMD EPYC).", "the phases, bands and saddle relaxed again in r²SCAN, in our DFT code, with steps from PET-MAD (95 atoms): 2,089 s on 8 vCPUs (AMD EPYC).", "tighter r²SCAN relaxations of the phases in our DFT code (95 atoms): 356 s on 8 vCPUs (AMD EPYC).", "r²SCAN single points in our DFT code, with a search for lower electronic states (95 atoms): 1,376 s on 8 vCPUs (Intel Xeon).", "the phases, bands and saddle relaxed again in PBEsol, in our DFT code, with steps from PET-MAD (95 atoms): 2,000 s on 8 vCPUs (AMD EPYC).", "tighter PBEsol relaxations of the phases in our DFT code (95 atoms): 198 s on 8 vCPUs (AMD EPYC).", "PBEsol single points in our DFT code, with a search for lower electronic states (95 atoms): 622 s on 8 vCPUs (Intel Xeon).", "the phases, bands and saddle relaxed again in LDA, in our DFT code, with steps from PET-MAD (95 atoms): 3,121 s on 8 vCPUs (Intel Xeon).", "tighter LDA relaxations of the phases in our DFT code (95 atoms): 214 s on 8 vCPUs (AMD EPYC).", "LDA single points in our DFT code, with a search for lower electronic states (95 atoms): 238 s on 8 vCPUs (AMD EPYC 9755).", "HSE06 single points in our DFT code, with a search for lower electronic states (95 atoms): 3,354 s on 16 vCPUs (AMD EPYC).", "r²SCAN+rVV10 single points in our DFT code, with a search for lower electronic states and Berry phases (95 atoms): 4,123 s on 8 vCPUs (Intel Xeon).", "r²SCAN single points in our DFT code, with a search for lower electronic states and Berry phases (95 atoms): 2,416 s on 8 vCPUs (Intel Xeon).", "PBEsol single points in our DFT code, with a search for lower electronic states and Berry phases (95 atoms): 704 s on 8 vCPUs (AMD EPYC).", "LDA single points in our DFT code, with a search for lower electronic states and Berry phases (95 atoms): 1,105 s on 8 vCPUs (Intel Xeon)."]}